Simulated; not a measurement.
{"formula": "MgCdZn2Te4", "space_group": "I-42m", "property": "refractive index and optical absorption", "method": {"name": "r²SCAN with spin–orbit coupling, by independent particles, with the shift that would give HSE06's gap without the coupling, and without excitons, local fields or phonons", "program": "dft", "known_error": "In our tests it missed 15 measured gaps of compounds of Tl, Pb or Bi by 0.4 eV on average, mostly too low, and eight refractive indices were 4% too high."}, "notes": ["Each transition is smeared by 0.1 eV, which limits how well an onset is placed.", "The onsets share the error of HSE06's gap. In our tests on 150 semiconductors to which it gave 1 to 4 eV, HSE06 missed the measured gap by 0.3 eV on average, and was up to about 1 eV too narrow in ionic ones.", "The remaining notes are on the crystal's structure and ground state.", "The gap in r²SCAN+rVV10 is typically 20 to 30% too narrow, by our tests.", "With spin–orbit coupling a gap in r²SCAN+rVV10 is usually too narrow, so it needn't be nearer the real one than the gap without."], "caution": "Some of these results are doubtful; see the notes after them.", "values": {"refractive_index_at_long_wavelengths": 2.6, "electronic_permittivity": 6.74, "refractive_index_at_589_nm": 2.91, "refractive_index_at_589_nm_by_polarisation": {"across c": 2.92, "along c": 2.9}, "birefringence_at_long_wavelengths": 0.001, "birefringence_at_589_nm": 0.017, "abbe_number": null, "onset_of_direct_absorption_at_1_per_μm_eV": 2.13, "onset_above_band_gap_eV": 0.15, "onset_of_direct_absorption_at_10_per_μm_eV": 3.05, "direct_absorption_at_589_nm_per_μm": 0.75, "efficiency_of_an_ideal_solar_cell_0.5_μm_thick_by_direct_absorption_percent": 19.5}, "structure": {"cell": {"a": 6.248, "c": 12.686}, "sites": [["Mg", "2a", 0, 0, 0], ["Cd", "2b", 0, 0, 0.5], ["Zn", "4d", 0, 0.5, 0.25], ["Te", "8i", 0.2469, 0.2469, 0.134]], "relaxed_in": "r²SCAN+rVV10", "starting_structure": "a calculated one from the Alexandria database"}, "ground_state": {"method": "r²SCAN+rVV10", "program": "dft", "energy_above_hull_meV_per_atom": 17, "magnetic_order": "none"}, "notes_on_the_results": {"notes": ["Every transition is moved up by 0.39 eV, which without the coupling would make the least direct gap 2.24 eV, as in HSE06. The coupling narrows r²SCAN's least direct gap by 0.26 eV, to 1.59 eV, which the shift makes 1.98 eV. It narrows r²SCAN's band gap by 0.26 eV, and the same change turns the 2.24 eV in HSE06 into 1.98 eV.", "The absorption at 589 nm is rough: near that height above the edge, a sum on this k-mesh without the coupling is up to 40% off the converged absorption. The absorption that is given below without the coupling is the converged one.", "The polarisations' onsets lie close together: their spread, from where one reaches 1 per μm to where all do, is 0.01 eV.", "Up to 9 eV, the mean ε₂, smoothed, has a peak of 15 at 5.1 eV.", "Light of 589 nm lies above the direct gap, so the index there is the real part of a complex one, which we haven't tested and which can change fast with the wavelength. The mean index rises by 0.1912 from 656 to 486 nm, for an Abbe number of 10.0, which doesn't count, since the crystal absorbs at or near those wavelengths.", "Sunlight (AM1.5G) offers 15.1 mA/cm² above the band gap of 1.98 eV, of which a film 500 nm thick on a mirror, with no reflection at its front, absorbs 12.7. With only the radiative loss of a perfect absorber with that gap, a film's efficiency would be 19.5%.", "Without the coupling, by the same functional and shift, absorption would reach 1 per μm at 2.35 eV, which is 0.11 eV above its band gap of 2.24 eV; the index at 589 nm would be 2.86; a film's efficiency would be 15.5%."]}, "run_times": {"this_property": ["r²SCAN single point, 2 runs (8 atoms): 7 s (36 k-points) and 10 s (147 k-points) on 4 vCPUs (AMD EPYC).", "r²SCAN single point with band energies, 2 runs (8 atoms, 36 k-points): 10 s (bands at 17 k-points) and 16 s (bands at 39 k-points) on 4 vCPUs (AMD EPYC).", "HSE06 single point with band energies (8 atoms, 75 k-points, bands at 3 k-points): 1.7 min on 16 vCPUs (Intel Xeon).", "r²SCAN+SOC single point with band energies (8 atoms, 36 k-points, with a search for the band edges): 80 s on 16 vCPUs (Intel Xeon).", "r²SCAN+SOC single point with independent-particle optics (8 atoms, 75 k-points, 2,025-point k-mesh for the optics, 88 empty bands): 15 min on 16 vCPUs (AMD EPYC).", "r²SCAN single point with independent-particle optics (8 atoms, 75 k-points, 2,025-point k-mesh for the optics, 44 empty bands): 71 s on 16 vCPUs (Intel Xeon).", "r²SCAN single point with independent-particle optics (8 atoms, 75 k-points, 44 empty bands): 74 s on 4 vCPUs (AMD EPYC).", "Together these used 5.2 vCPU-hours."]}}